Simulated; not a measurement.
{"formula": "ThCu4Al8", "space_group": "I4/mmm", "property": "orbital make-up of the electronic states", "method": {"name": "r²SCAN, with Löwdin's projections of the states", "program": "our DFT code", "known_error": "In our tests on 61 crystals, our DFT code and VASP agreed within 0.05 eV on a centre and 1 point on a share nine times in ten, but another choice of orbitals often changes a share by 10 to 60% of itself, and typically moves a centre by 0.1 eV, or by 0.3 for an early metal's d and 0.7 for a metal's p."}, "notes": ["Our DFT code projects the states on free atoms' orbitals, made orthogonal by Löwdin's method, and our own script averages over energy, so counts and shares are approximate.", "A shell's centre is the mean energy of the middle 80% of its filled states, over all its element's atoms, and its marks are the means around their 10% and 90% points. Its count includes its share of the bonds, so a formally empty shell has one too.", "Energies are from the Fermi level, and states are counted down to −12 eV, or −17 for Th 6d and Al 3p. A shell may have gaps between its marks, so its centre is a mean and needn't be a level. Weight in a distant band can pull a mark far out, and the centre too.", "Densities of states are of both spins, and are converged to about 5%, except beside narrow peaks and in dips. Those at the Fermi level are averaged over about 0.1 eV, so beside a steep edge they take in its tail.", "The rest of the states lies in shells that aren't named, such as most elements' outer s, or in no orbital, as between the atoms. Most metals' empty p shells aren't projected on, so their neighbours' counts and shares take in part of that weight.", "The d shell of Th is wide enough to take in part of the neighbours' states, so its weight in the filled states and at the Fermi level can be too high.", "The f shell of Th is empty in the free atom, so its count is mixed in from other states, and its weight in the filled states and at the Fermi level depends much on the projection.", "These states are calculated without spin–orbit coupling, which would split Th 5f and Th 6d."], "structure": {"cell": {"a": 8.852, "c": 5.117}, "sites": [["Th", "2a", 0, 0, 0], ["Cu", "8f", 0.25, 0.25, 0.25], ["Al", "8i", 0.3504, 0, 0], ["Al", "8j", 0.2784, 0.5, 0]], "relaxed_in": "r²SCAN", "starting_structure": "a calculated one from the Materials Project"}, "values": {"filled_shells": {"Th 6d": {"electrons_per_atom": 3.4, "centre_eV": -3.14, "lower_mark_eV": -7.0, "upper_mark_eV": -0.7}, "Th 5f": {"electrons_per_atom": 0.6, "centre_eV": -1.68, "lower_mark_eV": -5.1, "upper_mark_eV": -0.1}, "Cu 3d": {"electrons_per_atom": 9.7, "centre_eV": -4.27, "lower_mark_eV": -5.3, "upper_mark_eV": -3.1}, "Al 3p": {"electrons_per_atom": 2.3, "centre_eV": -4.35, "lower_mark_eV": -8.6, "upper_mark_eV": -1.2}}, "states_at_the_fermi_level_per_eV_per_atom": 0.36, "mean_states_per_eV_per_atom_in_ranges_from_the_fermi_level": {"−1.5 to 0 eV": 0.27, "−0.3 to 0 eV": 0.29, "0 to 0.3 eV": 0.43, "0 to 1.5 eV": 0.52}, "shares_at_the_fermi_level_percent": {"Al 3p": 34, "Th 6d": 14, "Th 5f": 11, "Cu 3d": 9, "the rest": 32}, "states_at_the_fermi_level_per_eV_per_atom_of_its_element": {"Th 6d": 0.64, "Th 5f": 0.52, "Cu 3d": 0.1, "Al 3p": 0.2}}, "ground_state": {"method": "r²SCAN", "program": "our DFT code", "energy_above_hull_meV_per_atom": 14, "magnetic_order": "none"}, "notes_on_the_results": {"notes": ["Within 1.5 eV of the Fermi level the density of states, per eV and atom and averaged over about 0.1 eV, is highest (0.68) at +1.45 eV. Within 1.5 eV of the Fermi level it is lowest (0.22) at −0.40 eV."]}, "run_times": {"this_property": ["Our DFT code, r²SCAN single point with density of states (13 atoms, 8×8×8 k-mesh, 15×15×15 k-mesh for the density of states): 18 s on 16 vCPUs (AMD EPYC)."]}}